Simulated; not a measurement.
{"material": "amorphous SiO₂/largely crystalline HfO₂ with an oxide layer of 50% Na and 50% Tc, at 10.9×10¹⁴ cations/cm²", "family": "thinner and thicker dipole layers between amorphous silica and largely crystalline hafnia", "design": {"dopant": "Na", "codopant": "Tc", "share": 50, "cations": 12}, "added_cations_1e14_per_cm2": {"Na": 5.44, "Tc": 5.44}, "method": "Learned potentials made this structure. NEP89 quenched the two films, and PET-MAD relaxed them, and then, with every mass set to 25 u, melted the middle of the stack at 5000 K, held it at 3200 K for 4.5 ps, cooled it to 1400 K in 9 ps and then to 100 K, and relaxed it. r²SCAN at 500 eV (PAW, Γ point, dipole correction) then relaxed it for up to 12 steps, towards 0.12 eV/Å. Atoms tagged 0 stayed where the potentials put them, and those tagged 2 moved as one body. The undoped stacks' and crystalline oxides' values were calculated beforehand in the DFT code, with the same PAW files. A threshold shift is the vacuum step of a blank, which is the same stack with a layer of HfO₂, less this stack's. In trials with Tc alone, at eight cations a cell, no chain of bonds joined the silica to the hafnia in 8 of 11 cells. The shift of such a cell is that of two separate faces with the oxide between them, and not of a bonded gate stack. The blank's layer has as many cations as this one. What HSE06 adds to the blank is taken from a blank with eight. No cell was tested for whether bonds still join the silica to the hafnia.", "check_against_measurements": "At this dose the method failed its check. With La, Al and Y, mean shifts from the blank were 0.37 V off, where predicting no shift gives 0.29, though the three came out in the measured order. From the stack with no layer, which wasn't the check's zero, they were 0.20 V off. The measured values were interpolated or scaled from other doses, and the other elements and quantities are unchecked at this one. No measured shift was compared for Na. No measured shift was compared for Tc.", "limits": "There is no silicon channel, gate metal or fixed charge, and the layer was put at the interface by hand. The potentials have no explicit long-range electrostatics. PET-MAD's energies favour large dipoles more than r²SCAN's do, so it probably exaggerates differences between layers. The slab's free faces can set its gap. The melt's height is fixed by an assumed volume for each oxide, which the added thickness mostly repeats.", "note": "This is one small glass. Its step scatters from glass to glass by 0.6 to 1.2 V, depending on the layer, so only the mean of many is a prediction. A state's shares are as the DFT code divides it among the atoms, and another division would give other shares.", "zero_of_the_shifts": "The blank only adds HfO₂ to HfO₂, which should shift nothing, yet its vacuum step lies 0.41 ± 0.05 V from that of the stack with no layer, for an unknown cause. So the zero of these shifts is unsure by about that much, and those from the blank were mostly more negative than the measured ones.", "r2SCAN": {"vacuum_step_hafnia_less_silica_eV": -2.378, "slab_gap_eV": 1.002, "highest_filled_state_shares": {"O": 0.94, "Si": 0.04, "Hf": 0.0, "Tc": 0.0, "Na": 0.02}, "lowest_empty_state_shares": {"O": 0.49, "Si": 0.0, "Hf": 0.02, "Tc": 0.49, "Na": 0.0}, "threshold_shift_V": 0.447, "largest_force_left_eV_per_angstrom": 0.26, "dopants": {"Na": {"effective_coordination_number": 4.69, "oxygen_bond_angstrom": 2.411, "share_of_its_oxygens_on_Si": 0.39, "share_of_its_oxygens_on_Hf": 0.29}, "Tc": {"effective_coordination_number": 3.86, "oxygen_bond_angstrom": 1.72, "share_of_its_oxygens_on_Si": 0.15, "share_of_its_oxygens_on_Hf": 0.23}}, "Si_O_Si_bridges": 45, "oxygens_on_one_Si": 6, "O_O_bonds": 0}, "structure_from_the_learned_potentials": {"cell_angstrom": [10.5, 10.5, 32.0], "elements": "O O O Si O Si O Si O O O Si Si O Si O Si O O Si O O O Si Si O O O Si Si O Si O Si O Si O Si O Si O O Si O Si O O O O Si O O O O O O O O O O Si O Si O Si O O O O O Si O O O O O Hf O Hf Hf Hf Hf O O O O Hf O O Hf O O Hf O O Hf O O Hf O O O Hf O O O O Hf O Hf Hf O O O Hf O Hf O Hf O Hf O O Hf O O O O O O O O O O Hf Hf O Hf O Hf O O Hf O O O Tc Tc Na O Na O O O Tc O O Na O O O Tc O O O O Tc O O O Na O Na O O O O Tc O Na", "tags": "000101100101110000010110110111000110101010011011010010101100001101010001111121112211212122222212221121112121221222111212111222212112112122122112111111111111111111111111111111111111", "positions_angstrom": [[5.747, 2.725, 7.598], [1.735, 3.892, 5.629], [0.318, 4.396, 7.776], [6.344, 2.926, 9.112], [6.294, 5.914, 7.458], [4.645, 3.774, 11.583], [1.427, 3.75, 9.962], [0.259, 4.372, 6.148], [9.318, 0.576, 5.368], [8.772, 5.123, 12.704], [5.131, 6.697, 5.362], [0.57, 8.61, 11.886], [0.653, 4.987, 9.243], [0.602, 2.125, 11.947], [8.843, 1.992, 6.028], [10.344, 5.91, 5.745], [7.461, 5.685, 8.56], [9.013, 8.357, 6.008], [1.593, 8.544, 7.732], [6.764, 8.151, 10.549], [6.5, 4.325, 5.407], [5.533, 8.857, 9.777], [10.263, 10.028, 12.191], [5.953, 2.95, 6.009], [1.616, 7.912, 9.227], [6.252, 7.62, 12.014], [3.918, 0.04, 8.594], [9.954, 5.438, 10.257], [10.032, 5.637, 11.922], [4.21, 8.951, 8.906], [9.634, 3.344, 5.538], [9.035, 6.769, 6.21], [1.346, 0.962, 8.4], [1.509, 3.456, 11.562], [4.824, 5.366, 11.882], [6.416, 5.857, 5.829], [0.514, 8.49, 10.224], [2.049, 9.017, 6.249], [6.906, 1.553, 9.792], [10.226, 0.905, 8.431], [7.23, 6.786, 9.779], [4.352, 7.884, 7.701], [3.193, 3.701, 6.357], [1.596, 6.303, 9.062], [5.358, 6.54, 12.858], [0.735, 9.336, 5.392], [3.042, 8.389, 9.87], [3.111, 3.262, 11.859], [9.304, 1.963, 7.597], [7.17, 0.589, 11.127], [8.743, 6.346, 7.782], [9.842, 10.011, 7.704], [0.91, 4.768, 12.308], [4.4, 3.028, 5.444], [10.195, 7.254, 12.322], [3.531, 5.275, 6.838], [5.145, 3.517, 10.05], [5.646, 2.956, 12.567], [7.236, 1.981, 5.693], [2.794, 10.474, 6.357], [9.833, 9.723, 6.104], [7.792, 6.409, 5.254], [9.985, 0.981, 11.563], [8.416, 1.323, 11.968], [3.943, 6.858, 6.465], [9.842, 0.958, 9.96], [7.516, 4.09, 8.877], [1.954, 8.704, 12.59], [2.828, 7.73, 5.651], [3.059, 2.506, 7.48], [2.815, 0.906, 7.709], [7.661, 9.515, 10.77], [10.183, 2.224, 20.746], [1.213, 0.067, 21.556], [10.188, 7.454, 18.507], [4.101, 7.835, 21.072], [0.494, 5.564, 26.315], [7.493, 8.021, 21.138], [9.21, 4.057, 21.367], [2.322, 8.982, 21.218], [2.245, 8.228, 25.211], [7.492, 5.564, 26.315], [2.212, 2.352, 23.01], [5.942, 4.173, 19.082], [7.494, 6.817, 24.732], [5.78, 0.212, 22.839], [9.243, 8.228, 25.214], [7.489, 2.552, 21.026], [7.491, 4.093, 24.928], [5.74, 2.977, 25.218], [0.492, 9.343, 24.928], [9.241, 4.416, 26.743], [7.494, 0.312, 26.321], [7.491, 1.566, 24.74], [9.205, 9.961, 15.746], [0.493, 0.311, 26.322], [5.748, 9.665, 26.743], [2.243, 4.414, 26.745], [5.902, 3.889, 21.207], [9.205, 2.757, 23.073], [7.496, 9.345, 24.924], [9.25, 0.155, 22.732], [7.513, 6.593, 22.593], [9.695, 2.032, 14.896], [5.738, 1.609, 26.694], [0.268, 5.125, 20.97], [2.241, 6.857, 26.683], [0.484, 6.444, 22.539], [5.743, 6.859, 26.685], [3.992, 5.564, 26.314], [4.064, 1.572, 22.52], [3.989, 4.091, 24.925], [9.241, 9.663, 26.746], [9.244, 1.607, 26.694], [8.64, 1.322, 19.557], [5.778, 7.975, 23.079], [5.709, 9.246, 21.408], [2.24, 1.604, 26.696], [9.205, 9.147, 21.342], [5.74, 4.418, 26.74], [0.38, 1.49, 22.587], [2.069, 8.937, 19.111], [7.457, 0.048, 20.914], [2.241, 2.974, 25.22], [0.492, 6.816, 24.73], [3.993, 6.817, 24.73], [2.245, 9.662, 26.741], [5.823, 2.746, 23.029], [9.245, 6.857, 26.687], [5.54, 5.441, 22.437], [2.315, 8.101, 23.072], [0.493, 1.564, 24.738], [2.349, 5.554, 22.481], [4.202, 7.98, 16.216], [9.241, 2.976, 25.219], [3.946, 6.645, 22.694], [3.99, 1.565, 24.738], [5.746, 8.228, 25.211], [9.2, 7.912, 23.077], [3.995, 0.311, 26.321], [3.997, 9.344, 24.927], [4.166, 2.908, 21.025], [7.487, 1.277, 22.66], [0.493, 4.091, 24.928], [0.457, 7.957, 21.168], [4.22, 7.328, 13.697], [7.423, 4.483, 18.123], [10.085, 0.862, 16.063], [2.284, 4.325, 20.514], [9.782, 1.466, 17.722], [2.586, 9.022, 14.694], [2.084, 6.095, 18.652], [3.849, 10.412, 21.346], [9.668, 10.163, 19.668], [5.936, 10.198, 17.769], [9.212, 5.415, 22.939], [3.351, 5.459, 15.549], [4.011, 9.281, 12.059], [8.658, 3.576, 19.034], [4.189, 0.17, 13.953], [6.147, 6.011, 14.208], [5.263, 1.498, 13.811], [5.86, 0.476, 12.056], [5.573, 9.335, 19.242], [7.573, 5.198, 21.037], [7.438, 3.789, 16.591], [4.674, 6.485, 15.532], [6.694, 1.2, 14.663], [7.036, 1.014, 18.241], [7.962, 6.063, 18.089], [8.082, 3.207, 13.457], [4.451, 2.619, 14.773], [8.329, 6.884, 13.96], [5.727, 5.856, 16.725], [1.24, 0.461, 15.98], [4.532, 0.336, 17.1], [1.474, 7.823, 16.528], [1.333, 7.556, 18.195], [6.703, 9.182, 16.681], [1.168, 0.585, 19.025]]}, "structure_after_r2SCAN": {"cell_angstrom": [10.5, 10.5, 32.0], "elements": "O O O Si O Si O Si O O O Si Si O Si O Si O O Si O O O Si Si O O O Si Si O Si O Si O Si O Si O Si O O Si O Si O O O O Si O O O O O O O O O O Si O Si O Si O O O O O Si O O O O O Hf O Hf Hf Hf Hf O O O O Hf O O Hf O O Hf O O Hf O O Hf O O O Hf O O O O Hf O Hf Hf O O O Hf O Hf O Hf O Hf O O Hf O O O O O O O O O O Hf Hf O Hf O Hf O O Hf O O O Tc Tc Na O Na O O O Tc O O Na O O O Tc O O O O Tc O O O Na O Na O O O O Tc O Na", "tags": "000101100101110000010110110111000110101010011011010010101100001101010001111121112211212122222212221121112121221222111212111222212112112122122112111111111111111111111111111111111111", "positions_angstrom": [[5.747, 2.725, 7.598], [1.735, 3.892, 5.629], [0.318, 4.396, 7.776], [6.36, 2.907, 9.097], [6.294, 5.914, 7.458], [4.642, 3.694, 11.583], [1.418, 3.756, 9.96], [0.259, 4.372, 6.148], [9.318, 0.576, 5.368], [8.699, 5.15, 12.662], [5.131, 6.697, 5.362], [0.537, 8.578, 11.837], [0.643, 4.985, 9.237], [0.595, 2.12, 11.923], [8.843, 1.992, 6.028], [10.344, 5.91, 5.745], [7.461, 5.685, 8.56], [9.013, 8.357, 6.008], [1.593, 8.544, 7.732], [6.759, 8.13, 10.543], [6.5, 4.325, 5.407], [5.49, 8.818, 9.819], [10.29, 10.022, 12.189], [5.953, 2.95, 6.009], [1.598, 7.911, 9.217], [6.28, 7.587, 12.026], [3.918, 0.04, 8.594], [9.921, 5.415, 10.23], [9.976, 5.626, 11.889], [4.196, 8.948, 8.899], [9.634, 3.344, 5.538], [9.035, 6.769, 6.21], [1.346, 0.962, 8.4], [1.484, 3.462, 11.555], [4.899, 5.289, 11.806], [6.416, 5.857, 5.829], [0.474, 8.504, 10.18], [2.049, 9.017, 6.249], [6.954, 1.524, 9.726], [10.226, 0.905, 8.431], [7.221, 6.772, 9.781], [4.352, 7.884, 7.701], [3.193, 3.701, 6.357], [1.583, 6.303, 9.078], [5.442, 6.425, 12.814], [0.735, 9.336, 5.392], [3.021, 8.39, 9.856], [3.085, 3.272, 11.86], [9.304, 1.963, 7.597], [7.182, 0.563, 11.056], [8.743, 6.346, 7.782], [9.842, 10.011, 7.704], [0.852, 4.762, 12.3], [4.4, 3.028, 5.444], [10.129, 7.25, 12.256], [3.531, 5.275, 6.838], [5.146, 3.41, 10.058], [5.579, 2.865, 12.615], [7.236, 1.981, 5.693], [2.794, 10.474, 6.357], [9.833, 9.723, 6.104], [7.792, 6.409, 5.254], [9.978, 0.976, 11.56], [8.395, 1.289, 11.94], [3.943, 6.858, 6.465], [9.841, 0.938, 9.96], [7.516, 4.09, 8.877], [1.939, 8.58, 12.514], [2.828, 7.73, 5.651], [3.059, 2.506, 7.48], [2.815, 0.906, 7.709], [7.67, 9.487, 10.724], [10.174, 1.49, 20.057], [1.257, -0.645, 20.862], [10.232, 6.656, 17.949], [4.111, 7.106, 20.389], [0.509, 4.799, 25.632], [7.507, 7.278, 20.464], [9.221, 3.331, 20.676], [2.336, 8.252, 20.525], [2.26, 7.463, 24.528], [7.508, 4.8, 25.632], [2.228, 1.608, 22.344], [5.936, 3.47, 18.459], [7.509, 6.052, 24.049], [5.8, -0.532, 22.17], [9.258, 7.463, 24.531], [7.489, 1.815, 20.358], [7.506, 3.328, 24.245], [5.755, 2.212, 24.535], [0.507, 8.578, 24.245], [9.256, 3.652, 26.06], [7.509, -0.453, 25.638], [7.506, 0.801, 24.057], [9.113, 9.347, 14.956], [0.508, -0.454, 25.639], [5.763, 8.9, 26.06], [2.258, 3.65, 26.062], [5.902, 3.14, 20.548], [9.218, 2.017, 22.393], [7.511, 8.581, 24.241], [9.279, -0.584, 22.048], [7.521, 5.854, 21.911], [9.803, 1.496, 14.352], [5.753, 0.844, 26.011], [0.28, 4.397, 20.279], [2.256, 6.092, 26.0], [0.498, 5.704, 21.849], [5.758, 6.095, 26.002], [4.007, 4.799, 25.631], [4.072, 0.829, 21.838], [4.004, 3.326, 24.242], [9.256, 8.898, 26.063], [9.26, 0.842, 26.011], [8.627, 0.599, 18.895], [5.791, 7.231, 22.402], [5.722, 8.504, 20.743], [2.255, 0.84, 26.013], [9.215, 8.41, 20.651], [5.755, 3.654, 26.057], [0.396, 0.757, 21.888], [2.06, 8.19, 18.43], [7.476, -0.697, 20.254], [2.256, 2.209, 24.537], [0.508, 6.051, 24.047], [4.008, 6.052, 24.047], [2.26, 8.897, 26.058], [5.835, 1.996, 22.358], [9.26, 6.093, 26.004], [5.534, 4.701, 21.769], [2.329, 7.361, 22.389], [0.508, 0.799, 24.055], [2.365, 4.815, 21.774], [4.047, 7.369, 16.286], [9.256, 2.212, 24.536], [3.951, 5.908, 22.005], [4.005, 0.8, 24.055], [5.761, 7.463, 24.528], [9.21, 7.172, 22.392], [4.01, -0.453, 25.638], [4.012, 8.579, 24.244], [4.177, 2.154, 20.351], [7.506, 0.532, 21.985], [0.508, 3.326, 24.245], [0.476, 7.234, 20.505], [4.269, 7.11, 13.703], [7.408, 3.916, 17.53], [10.029, 0.199, 15.405], [2.312, 3.614, 19.741], [9.614, 0.763, 17.038], [2.695, 8.611, 14.549], [2.151, 5.353, 17.949], [3.877, 9.671, 20.665], [9.673, 9.454, 18.983], [5.77, 9.58, 17.181], [9.232, 4.677, 22.258], [3.439, 4.951, 15.162], [3.973, 9.154, 11.912], [8.628, 2.913, 18.375], [4.237, -0.133, 13.823], [6.224, 5.816, 14.129], [5.239, 1.254, 13.732], [5.836, 0.436, 11.933], [5.648, 8.543, 18.57], [7.57, 4.458, 20.387], [7.46, 3.346, 15.946], [4.675, 6.037, 15.406], [6.686, 0.954, 14.557], [6.902, 0.34, 17.671], [7.986, 5.476, 17.632], [7.882, 3.268, 13.404], [4.38, 2.286, 14.753], [8.329, 7.079, 13.853], [5.697, 5.26, 16.554], [1.178, -0.238, 15.53], [4.286, -0.216, 16.837], [1.352, 7.076, 15.852], [1.345, 6.793, 17.52], [6.399, 8.748, 15.867], [1.204, -0.146, 18.221]]}, "run_times": ["melt and quench of 2 cells with the learned potential PET-MAD, 64 runs (180 atoms): 3,535 to 6,091 s each on 4 vCPUs (AMD EPYC).", "r²SCAN relaxation, 128 runs (180 atoms): 208 to 1,401 s each on 16 vCPUs (AMD EPYC, Intel Xeon).", "HSE06 single point (180 atoms): 2,008 s on 16 vCPUs (AMD EPYC)."]}